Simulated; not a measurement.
{"material": "amorphous HfSrO₃ on InGaP₂", "family": "amorphous insulators on silicon, germanium and other cubic channels", "design": {"channel": "InGaP2", "host": "Hf", "guest": "Sr", "share": 0.5, "nitrogen": 0}, "what": "one periodic stack of amorphous HfSrO₃ and InGaP₂(001), with two interfaces", "formula": "Ga24Hf25In24Sr25O87P40", "method": "A stack is periodic, with two abrupt interfaces on InGaP₂(001), and has no native oxide, interlayer, hydrogen or fixed charge. Both of the channel's faces end in Ga and In. The insulator has just enough extra anions to take the electrons of the faces' cut bonds. The channel is an unstrained, ordered cell of eight atoms, and not a random alloy. The insulator was melted and quenched between the faces by the learned potential PET-MAD, with every mass set to 25 u, under restraints that keep the channel whole, its back bonds free of anions, the anions apart and the film unpolarised. Then r²SCAN relaxed it for up to about eight steps at one k-point, with the channel's inner planes held, and lined up the two sides by the potentials at their atoms. The insulator's edges are medians over 6 cells of the glass alone, which PET-MAD quenched and r²SCAN relaxed. They are from PBE0 with 1/ε∞ of exact exchange, in one snapshot of PET-MAD's zero-point and 300 K vibrations. The channel's edges are HSE06's at r²SCAN's lattice, with the valence edge raised as spin–orbit coupling raises r²SCAN's. The code is our DFT code, but for the channel's lattice and spin–orbit shift and the glass's ε∞, which are VASP's.", "check_against_measurements": {"summary": "This method failed its check, against internal photoemission from one group on 12 channels and photoemission from seven groups on silicon. Between channels, a change in the insulator's conduction edge over the channel's valence edge was 0.68 eV off (root mean square), where 0.5 was allowed and predicting no change gives 0.70. A change of insulator was 0.69 eV off for electrons, against 0.64, and 0.87 for holes, against 0.92. Without silica, both were about twice as far off as predicting no change. Against internal photoemission, the conduction edges of insulators other than silica lay 0.5 eV too low on silicon, on average, and 0.5 eV too high on germanium. Barriers for holes were 0.7 eV too high on average, and Al₂O₃'s and HfO₂'s on silicon 0.9 to 2.3 eV too high. Nine of the alloy channels weren't compared, SiGe among them. The channel's gap, which the barrier for electrons subtracts, is unchecked, as are the density, the permittivity and the bonds.", "properties": {}}, "caveats": ["The potential feels no long-range field, and it sets where the ions near the interface end up, and so the interface's dipole. Melting eight pairs again in r²SCAN moved their mean barriers by up to 0.7 eV, and the standard errors leave that out.", "A stack has a gap if r²SCAN gives it over 0.3 eV at its one k-point. The others are averaged in, and the mean is unsound if they are the majority.", "By our own rule, a cell is partly crystallised if its cations' strongest Bragg peak is over half a perfect crystal's. Glassy ones have 0.15 to 0.4 of it, and some lie between.", "The hybrid's gaps of these glasses can miss those of real films by about 2 eV either way. Silica's is 9.9 eV against a measured 8.9 (Afanas'ev and Stesmans, 2000)."], "this_stack": {"electron_barrier_ev": 1.981, "hole_barrier_ev": 1.92, "r2scan_gap_at_one_k_point_ev": 2.169}, "mean_of_all_stacks": {"electron_barrier_ev": 1.654, "hole_barrier_ev": 2.245, "percent_with_a_gap": 100.0}, "partly_crystallised": false, "strongest_bragg_peak_of_the_cations": 0.182, "mean_atom_of_the_channel_faces": {"bonds_to_insulator_anions": 2.125, "bonds_to_insulator_cations": 0.062, "bonds_along_the_face": 0.0, "share_with_under_four_bonds": 0.0}, "largest_force_left_ev_angstrom": 0.081, "quench_ps": 13.8, "structure_from_learned_potential": {"lattice_angstrom": [[11.355, 0.0, 0.0], [0.0, 11.355, 0.0], [0.0, 0.0, 33.868]], "sites_fractional": [["Ga", 0.0029, 0.9796, 0.4123], ["In", 0.2085, 0.226, 0.424], ["Ga", 0.0053, 0.5078, 0.4145], ["In", 0.2315, 0.7262, 0.4167], ["Ga", 0.5255, 0.0058, 0.416], ["In", 0.7208, 0.2401, 0.4224], ["Ga", 0.481, 0.507, 0.4173], ["In", 0.7257, 0.7089, 0.4314], ["P", 0.1151, 0.3693, 0.3764], ["P", 0.3824, 0.1287, 0.3818], ["P", 0.1187, 0.8632, 0.3723], ["P", 0.3792, 0.6259, 0.3727], ["P", 0.6074, 0.377, 0.3783], ["P", 0.8791, 0.125, 0.3817], ["P", 0.6261, 0.8608, 0.3801], ["P", 0.874, 0.6256, 0.3782], ["Ga", 0.9951, 0.2463, 0.3357], ["In", 0.2557, 0.0033, 0.3359], ["Ga", 0.993, 0.7435, 0.3342], ["In", 0.2475, 0.4944, 0.3334], ["Ga", 0.4952, 0.25, 0.3367], ["In", 0.75, 0.9972, 0.3365], ["Ga", 0.5019, 0.7518, 0.3351], ["In", 0.7459, 0.4958, 0.3354], ["P", 0.1144, 0.125, 0.2933], ["P", 0.3856, 0.375, 0.2933], ["P", 0.1144, 0.625, 0.2933], ["P", 0.3856, 0.875, 0.2933], ["P", 0.6144, 0.125, 0.2933], ["P", 0.8856, 0.375, 0.2933], ["P", 0.6144, 0.625, 0.2933], ["P", 0.8856, 0.875, 0.2933], ["Ga", 0.0, 0.0, 0.2514], ["In", 0.25, 0.25, 0.2514], ["Ga", 0.0, 0.5, 0.2514], ["In", 0.25, 0.75, 0.2514], ["Ga", 0.5, 0.0, 0.2514], ["In", 0.75, 0.25, 0.2514], ["Ga", 0.5, 0.5, 0.2514], ["In", 0.75, 0.75, 0.2514], ["P", 0.1144, 0.375, 0.2095], ["P", 0.3856, 0.125, 0.2095], ["P", 0.1144, 0.875, 0.2095], ["P", 0.3856, 0.625, 0.2095], ["P", 0.6144, 0.375, 0.2095], ["P", 0.8856, 0.125, 0.2095], ["P", 0.6144, 0.875, 0.2095], ["P", 0.8856, 0.625, 0.2095], ["Ga", 0.0, 0.25, 0.1676], ["In", 0.25, 0.0, 0.1676], ["Ga", 0.0, 0.75, 0.1676], ["In", 0.25, 0.5, 0.1676], ["Ga", 0.5, 0.25, 0.1676], ["In", 0.75, 0.0, 0.1676], ["Ga", 0.5, 0.75, 0.1676], ["In", 0.75, 0.5, 0.1676], ["P", 0.1144, 0.125, 0.1257], ["P", 0.3856, 0.375, 0.1257], ["P", 0.1144, 0.625, 0.1257], ["P", 0.3856, 0.875, 0.1257], ["P", 0.6144, 0.125, 0.1257], ["P", 0.8856, 0.375, 0.1257], ["P", 0.6144, 0.625, 0.1257], ["P", 0.8856, 0.875, 0.1257], ["Ga", 0.0032, 0.0004, 0.0828], ["In", 0.2598, 0.2414, 0.0843], ["Ga", 0.9954, 0.5033, 0.0851], ["In", 0.2443, 0.7562, 0.0819], ["Ga", 0.4947, 0.0057, 0.0858], ["In", 0.7454, 0.2584, 0.0817], ["Ga", 0.5053, 0.4978, 0.0843], ["In", 0.7494, 0.7486, 0.0842], ["P", 0.1274, 0.3858, 0.0488], ["P", 0.3901, 0.1196, 0.0397], ["P", 0.1127, 0.8832, 0.0369], ["P", 0.3987, 0.6348, 0.0434], ["P", 0.6099, 0.3804, 0.037], ["P", 0.8962, 0.1401, 0.039], ["P", 0.612, 0.8854, 0.0468], ["P", 0.8767, 0.6185, 0.0406], ["Ga", 0.0363, 0.2649, 0.0031], ["In", 0.2472, 0.0183, 0.9904], ["Ga", 0.974, 0.7626, 0.0016], ["In", 0.2816, 0.4859, 0.0087], ["Ga", 0.491, 0.2502, 0.9921], ["In", 0.7618, 0.9956, 0.0076], ["Ga", 0.4971, 0.7741, 0.0026], ["In", 0.7178, 0.5377, 0.9935], ["O", 0.8802, 0.9916, 0.6484], ["O", 0.0237, 0.5674, 0.5224], ["O", 0.9664, 0.3802, 0.971], ["O", 0.169, 0.9314, 0.9414], ["Sr", 0.7856, 0.4158, 0.5985], ["Hf", 0.2674, 0.2526, 0.9311], ["Hf", 0.0464, 0.0831, 0.788], ["Hf", 0.0938, 0.9885, 0.4939], ["O", 0.92, 0.457, 0.8166], ["O", 0.0335, 0.756, 0.6616], ["O", 0.4935, 0.9154, 0.7522], ["Sr", 0.7646, 0.5273, 0.8609], ["Sr", 0.4929, 0.153, 0.5978], ["O", 0.7474, 0.3326, 0.4757], ["O", 0.5214, 0.2708, 0.8229], ["O", 0.0918, 0.6271, 0.4421], ["Sr", 0.5027, 0.7675, 0.8386], ["Hf", 0.3086, 0.9482, 0.7527], ["O", 0.656, 0.7891, 0.4892], ["O", 0.0097, 0.5514, 0.891], ["O", 0.8402, 0.8424, 0.9843], ["O", 0.2282, 0.5635, 0.9568], ["O", 0.2741, 0.8623, 0.8022], ["O", 0.9837, 0.4118, 0.4572], ["O", 0.1825, 0.5192, 0.6364], ["Sr", 0.574, 0.2862, 0.7018], ["O", 0.1906, 0.1482, 0.8922], ["O", 0.3943, 0.319, 0.8956], ["O", 0.371, 0.6748, 0.8907], ["O", 0.8848, 0.1322, 0.8155], ["Hf", 0.5709, 0.2899, 0.8787], ["O", 0.5285, 0.2224, 0.5338], ["O", 0.9355, 0.1053, 0.7397], ["O", 0.4576, 0.6177, 0.7896], ["O", 0.6749, 0.9909, 0.9534], ["O", 0.7072, 0.1138, 0.5873], ["Sr", 0.473, 0.5231, 0.9284], ["O", 0.3253, 0.6844, 0.4667], ["O", 0.683, 0.4612, 0.9413], ["Sr", 0.7646, 0.147, 0.5214], ["O", 0.7093, 0.7401, 0.5852], ["O", 0.3388, 0.4423, 0.7067], ["Hf", 0.5122, 0.0196, 0.923], ["O", 0.1551, 0.0338, 0.7435], ["O", 0.9904, 0.8905, 0.7819], ["O", 0.4489, 0.3223, 0.6376], ["O", 0.0824, 0.4896, 0.7395], ["Sr", 0.4042, 0.1279, 0.4895], ["O", 0.2242, 0.2542, 0.483], ["O", 0.6045, 0.0467, 0.6645], ["O", 0.4334, 0.7816, 0.5338], ["O", 0.1212, 0.0648, 0.44], ["O", 0.2442, 0.0123, 0.5278], ["Sr", 0.6273, 0.6334, 0.7424], ["O", 0.798, 0.6875, 0.9074], ["O", 0.5852, 0.4295, 0.7542], ["O", 0.1427, 0.7796, 0.88], ["Hf", 0.1057, 0.5547, 0.5807], ["O", 0.8417, 0.6316, 0.4751], ["O", 0.7462, 0.2943, 0.8789], ["O", 0.1374, 0.8191, 0.509], ["O", 0.5629, 0.1059, 0.8759], ["O", 0.9384, 0.7347, 0.8361], ["Hf", 0.7183, 0.81, 0.9376], ["O", 0.8985, 0.3325, 0.543], ["Sr", 0.3055, 0.2075, 0.8343], ["O", 0.6933, 0.6945, 0.8106], ["Sr", 0.533, 0.7761, 0.6195], ["Hf", 0.0014, 0.7175, 0.4902], ["Hf", 0.7945, 0.0651, 0.7689], ["O", 0.1546, 0.3798, 0.9111], ["Hf", 0.9682, 0.7308, 0.8978], ["O", 0.3578, 0.1162, 0.7711], ["O", 0.0132, 0.6815, 0.9558], ["O", 0.6062, 0.7825, 0.6869], ["Hf", 0.8704, 0.4465, 0.5003], ["Sr", 0.2425, 0.7569, 0.6487], ["O", 0.1962, 0.4278, 0.5565], ["Sr", 0.2853, 0.6209, 0.7487], ["Sr", 0.004, 0.5609, 0.6763], ["O", 0.2739, 0.8176, 0.7155], ["O", 0.5561, 0.4715, 0.8596], ["O", 0.3705, 0.103, 0.9493], ["O", 0.1385, 0.6493, 0.8032], ["Sr", 0.2292, 0.5376, 0.8591], ["O", 0.9751, 0.884, 0.4572], ["O", 0.4104, 0.4189, 0.4548], ["O", 0.7544, 0.2782, 0.6554], ["Hf", 0.0653, 0.0239, 0.9021], ["Hf", 0.1109, 0.8223, 0.821], ["O", 0.5665, 0.6204, 0.4476], ["O", 0.9187, 0.8998, 0.9048], ["Sr", 0.7803, 0.0471, 0.8739], ["Hf", 0.6171, 0.9333, 0.7116], ["Hf", 0.9932, 0.5655, 0.7817], ["O", 0.9788, 0.0769, 0.5219], ["O", 0.6142, 0.6984, 0.9711], ["Hf", 0.4754, 0.7682, 0.4775], ["O", 0.4031, 0.8502, 0.966], ["Hf", 0.28, 0.8456, 0.5523], ["Hf", 0.757, 0.1088, 0.6414], ["O", 0.1531, 0.1839, 0.9773], ["O", 0.6123, 0.1101, 0.447], ["Sr", 0.9071, 0.813, 0.6082], ["O", 0.0841, 0.9942, 0.8428], ["O", 0.9004, 0.7801, 0.535], ["O", 0.4236, 0.6114, 0.6424], ["O", 0.8733, 0.6649, 0.7538], ["Hf", 0.3486, 0.462, 0.6502], ["O", 0.3712, 0.3549, 0.9763], ["O", 0.4409, 0.9248, 0.4553], ["O", 0.7751, 0.9026, 0.739], ["O", 0.7284, 0.5227, 0.5346], ["Sr", 0.0989, 0.2472, 0.5408], ["Hf", 0.8214, 0.7968, 0.7938], ["Sr", 0.7888, 0.2704, 0.9473], ["O", 0.6513, 0.1199, 0.7437], ["Hf", 0.7459, 0.7017, 0.5311], ["Sr", 0.995, 0.9163, 0.7058], ["O", 0.7333, 0.9478, 0.8122], ["Hf", 0.0679, 0.5022, 0.943], ["O", 0.1823, 0.7157, 0.5784], ["O", 0.6084, 0.8673, 0.8975], ["Sr", 0.2213, 0.4789, 0.4852], ["Sr", 0.9778, 0.2941, 0.8571], ["Sr", 0.2178, 0.3093, 0.7461], ["O", 0.116, 0.2322, 0.8039], ["Sr", 0.5605, 0.4069, 0.5044], ["Hf", 0.489, 0.4458, 0.8026], ["O", 0.3457, 0.8967, 0.6027], ["O", 0.9487, 0.5407, 0.6074], ["O", 0.5764, 0.2109, 0.9472], ["O", 0.3165, 0.4121, 0.803], ["O", 0.9429, 0.1417, 0.9112], ["Hf", 0.2983, 0.8165, 0.9157], ["O", 0.3857, 0.9319, 0.8872], ["Sr", 0.5353, 0.0703, 0.8025]]}, "structure_after_r2scan": {"lattice_angstrom": [[11.355, 0.0, 0.0], [0.0, 11.355, 0.0], [0.0, 0.0, 33.868]], "sites_fractional": [["Ga", 0.0022, 0.9802, 0.412], ["In", 0.212, 0.2252, 0.424], ["Ga", 0.0073, 0.508, 0.4133], ["In", 0.2338, 0.7281, 0.4176], ["Ga", 0.5257, 0.0045, 0.4154], ["In", 0.7197, 0.2407, 0.4228], ["Ga", 0.4823, 0.5069, 0.4174], ["In", 0.7272, 0.7098, 0.4314], ["P", 0.1174, 0.3683, 0.376], ["P", 0.3833, 0.1289, 0.3814], ["P", 0.1191, 0.8632, 0.3724], ["P", 0.3798, 0.6274, 0.3728], ["P", 0.6079, 0.3771, 0.3779], ["P", 0.8795, 0.1268, 0.3819], ["P", 0.627, 0.8601, 0.3796], ["P", 0.875, 0.6277, 0.378], ["Ga", 0.9959, 0.2467, 0.3358], ["In", 0.2555, 0.0035, 0.3361], ["Ga", 0.9939, 0.7438, 0.3341], ["In", 0.2485, 0.4954, 0.3337], ["Ga", 0.4959, 0.25, 0.3366], ["In", 0.7506, 0.9982, 0.3368], ["Ga", 0.5024, 0.7519, 0.3349], ["In", 0.7471, 0.4967, 0.3356], ["P", 0.1144, 0.125, 0.2933], ["P", 0.3856, 0.375, 0.2933], ["P", 0.1144, 0.625, 0.2933], ["P", 0.3856, 0.875, 0.2933], ["P", 0.6144, 0.125, 0.2933], ["P", 0.8856, 0.375, 0.2933], ["P", 0.6144, 0.625, 0.2933], ["P", 0.8856, 0.875, 0.2933], ["Ga", 0.0, 0.0, 0.2514], ["In", 0.25, 0.25, 0.2514], ["Ga", 0.0, 0.5, 0.2514], ["In", 0.25, 0.75, 0.2514], ["Ga", 0.5, 0.0, 0.2514], ["In", 0.75, 0.25, 0.2514], ["Ga", 0.5, 0.5, 0.2514], ["In", 0.75, 0.75, 0.2514], ["P", 0.1144, 0.375, 0.2095], ["P", 0.3856, 0.125, 0.2095], ["P", 0.1144, 0.875, 0.2095], ["P", 0.3856, 0.625, 0.2095], ["P", 0.6144, 0.375, 0.2095], ["P", 0.8856, 0.125, 0.2095], ["P", 0.6144, 0.875, 0.2095], ["P", 0.8856, 0.625, 0.2095], ["Ga", 0.0, 0.25, 0.1676], ["In", 0.25, 0.0, 0.1676], ["Ga", 0.0, 0.75, 0.1676], ["In", 0.25, 0.5, 0.1676], ["Ga", 0.5, 0.25, 0.1676], ["In", 0.75, 0.0, 0.1676], ["Ga", 0.5, 0.75, 0.1676], ["In", 0.75, 0.5, 0.1676], ["P", 0.1144, 0.125, 0.1257], ["P", 0.3856, 0.375, 0.1257], ["P", 0.1144, 0.625, 0.1257], ["P", 0.3856, 0.875, 0.1257], ["P", 0.6144, 0.125, 0.1257], ["P", 0.8856, 0.375, 0.1257], ["P", 0.6144, 0.625, 0.1257], ["P", 0.8856, 0.875, 0.1257], ["Ga", 0.0025, 0.0009, 0.0824], ["In", 0.2592, 0.2418, 0.0842], ["Ga", 0.9954, 0.5032, 0.0849], ["In", 0.2414, 0.7581, 0.0822], ["Ga", 0.495, 0.0057, 0.0856], ["In", 0.7459, 0.2576, 0.0814], ["Ga", 0.5051, 0.4972, 0.0844], ["In", 0.7493, 0.7487, 0.0841], ["P", 0.1262, 0.3848, 0.0485], ["P", 0.3897, 0.1196, 0.0397], ["P", 0.1117, 0.8843, 0.0364], ["P", 0.3952, 0.6339, 0.0453], ["P", 0.6081, 0.3792, 0.037], ["P", 0.8963, 0.1405, 0.0385], ["P", 0.6113, 0.8846, 0.0463], ["P", 0.877, 0.619, 0.0402], ["Ga", 0.0368, 0.2653, 0.0018], ["In", 0.2495, 0.0179, 0.9898], ["Ga", 0.9718, 0.7648, 0.0011], ["In", 0.2794, 0.4877, 0.0084], ["Ga", 0.4882, 0.2475, 0.9908], ["In", 0.7607, 0.9967, 0.0068], ["Ga", 0.4901, 0.7715, 0.004], ["In", 0.718, 0.5347, 0.9941], ["O", 0.8929, 0.0043, 0.6475], ["O", 0.0266, 0.5647, 0.5209], ["O", 0.9664, 0.3828, 0.9708], ["O", 0.169, 0.9355, 0.9405], ["Sr", 0.793, 0.3957, 0.5972], ["Hf", 0.2689, 0.2575, 0.931], ["Hf", 0.0496, 0.0859, 0.7876], ["Hf", 0.0954, 0.9864, 0.4926], ["O", 0.9158, 0.4607, 0.8153], ["O", 0.0285, 0.7551, 0.6592], ["O", 0.4922, 0.9223, 0.7476], ["Sr", 0.7671, 0.5323, 0.8622], ["Sr", 0.5076, 0.1638, 0.5997], ["O", 0.749, 0.3337, 0.4757], ["O", 0.5221, 0.275, 0.8213], ["O", 0.0942, 0.626, 0.441], ["Sr", 0.5033, 0.7689, 0.8401], ["Hf", 0.3079, 0.9491, 0.7518], ["O", 0.6584, 0.7875, 0.4891], ["O", 0.0042, 0.5536, 0.8912], ["O", 0.8382, 0.8439, 0.9826], ["O", 0.2256, 0.5703, 0.9577], ["O", 0.2742, 0.8571, 0.8001], ["O", 0.9834, 0.4108, 0.4552], ["O", 0.1849, 0.5203, 0.6358], ["Sr", 0.5823, 0.297, 0.7037], ["O", 0.1963, 0.156, 0.8909], ["O", 0.3978, 0.3216, 0.8955], ["O", 0.373, 0.6753, 0.8915], ["O", 0.8884, 0.132, 0.8153], ["Hf", 0.5719, 0.2923, 0.877], ["O", 0.5381, 0.2201, 0.5339], ["O", 0.9378, 0.1065, 0.7389], ["O", 0.4588, 0.6238, 0.7896], ["O", 0.673, 0.9907, 0.9528], ["O", 0.7311, 0.1612, 0.5909], ["Sr", 0.4743, 0.522, 0.9286], ["O", 0.3298, 0.6797, 0.4665], ["O", 0.689, 0.4671, 0.9401], ["Sr", 0.7738, 0.1527, 0.5218], ["O", 0.7097, 0.7549, 0.5834], ["O", 0.3393, 0.4516, 0.7069], ["Hf", 0.512, 0.0231, 0.922], ["O", 0.1557, 0.0356, 0.7427], ["O", 0.9904, 0.894, 0.7825], ["O", 0.4565, 0.3305, 0.6383], ["O", 0.0792, 0.4943, 0.7388], ["Sr", 0.4094, 0.1266, 0.4901], ["O", 0.2288, 0.2524, 0.4829], ["O", 0.6147, 0.0536, 0.6616], ["O", 0.4347, 0.7833, 0.5334], ["O", 0.1204, 0.0662, 0.4392], ["O", 0.2436, 0.0117, 0.5272], ["Sr", 0.6293, 0.642, 0.7423], ["O", 0.7958, 0.6993, 0.9077], ["O", 0.5884, 0.4389, 0.7548], ["O", 0.1462, 0.774, 0.8794], ["Hf", 0.1082, 0.5509, 0.5799], ["O", 0.8439, 0.6312, 0.4742], ["O", 0.7471, 0.2962, 0.8778], ["O", 0.1415, 0.8168, 0.5064], ["O", 0.564, 0.107, 0.8746], ["O", 0.9385, 0.7354, 0.8359], ["Hf", 0.7047, 0.8054, 0.9402], ["O", 0.9095, 0.328, 0.5401], ["Sr", 0.3051, 0.215, 0.8332], ["O", 0.694, 0.6978, 0.8111], ["Sr", 0.5316, 0.781, 0.6184], ["Hf", 0.0037, 0.7159, 0.4891], ["Hf", 0.7978, 0.0673, 0.7683], ["O", 0.1582, 0.3867, 0.9118], ["Hf", 0.9676, 0.7362, 0.8979], ["O", 0.3557, 0.1164, 0.7717], ["O", 0.0125, 0.6853, 0.9554], ["O", 0.6125, 0.7891, 0.6848], ["Hf", 0.876, 0.4468, 0.4998], ["Sr", 0.2389, 0.7554, 0.6476], ["O", 0.2005, 0.4254, 0.5557], ["Sr", 0.2842, 0.6277, 0.7497], ["Sr", 0.9983, 0.5587, 0.6749], ["O", 0.2646, 0.8212, 0.7142], ["O", 0.5582, 0.4745, 0.8594], ["O", 0.3737, 0.108, 0.95], ["O", 0.1362, 0.6512, 0.8026], ["Sr", 0.2268, 0.5437, 0.8592], ["O", 0.9743, 0.8828, 0.4563], ["O", 0.4143, 0.4162, 0.4546], ["O", 0.7689, 0.2892, 0.6626], ["Hf", 0.0712, 0.032, 0.9009], ["Hf", 0.1117, 0.8245, 0.8214], ["O", 0.5686, 0.6199, 0.4469], ["O", 0.9344, 0.9078, 0.8999], ["Sr", 0.7835, 0.0472, 0.8741], ["Hf", 0.6211, 0.94, 0.7093], ["Hf", 0.9899, 0.5701, 0.781], ["O", 0.9828, 0.0722, 0.5223], ["O", 0.6038, 0.6911, 0.9723], ["Hf", 0.478, 0.7668, 0.4773], ["O", 0.3956, 0.8487, 0.9678], ["Hf", 0.2798, 0.8444, 0.5516], ["Hf", 0.7708, 0.1243, 0.6449], ["O", 0.1536, 0.1848, 0.976], ["O", 0.6106, 0.1101, 0.4461], ["Sr", 0.9083, 0.8252, 0.6072], ["O", 0.0972, 0.9991, 0.8415], ["O", 0.905, 0.7771, 0.5347], ["O", 0.423, 0.6182, 0.6421], ["O", 0.8715, 0.6711, 0.7531], ["Hf", 0.3515, 0.4678, 0.6506], ["O", 0.3715, 0.3579, 0.9761], ["O", 0.4415, 0.922, 0.4544], ["O", 0.7751, 0.9058, 0.7384], ["O", 0.7353, 0.5219, 0.5356], ["Sr", 0.1085, 0.2395, 0.5421], ["Hf", 0.8218, 0.8006, 0.7944], ["Sr", 0.7899, 0.2747, 0.9463], ["O", 0.6549, 0.1227, 0.7422], ["Hf", 0.7494, 0.7015, 0.5312], ["Sr", 0.0009, 0.9145, 0.706], ["O", 0.7328, 0.9509, 0.8119], ["Hf", 0.0661, 0.5061, 0.943], ["O", 0.1824, 0.7133, 0.5766], ["O", 0.6024, 0.866, 0.8987], ["Sr", 0.2236, 0.4764, 0.4846], ["Sr", 0.9745, 0.2983, 0.8555], ["Sr", 0.2146, 0.3189, 0.7457], ["O", 0.1152, 0.2378, 0.8028], ["Sr", 0.5641, 0.4075, 0.5049], ["Hf", 0.4901, 0.453, 0.8026], ["O", 0.3411, 0.8956, 0.6022], ["O", 0.953, 0.5266, 0.6058], ["O", 0.5786, 0.2131, 0.9465], ["O", 0.3172, 0.4191, 0.8024], ["O", 0.9468, 0.1478, 0.9103], ["Hf", 0.2967, 0.8154, 0.9165], ["O", 0.3834, 0.9326, 0.8883], ["Sr", 0.5359, 0.0738, 0.8008]]}, "definitions": "The barrier for holes is the channel's valence edge less the insulator's, and that for electrons is the insulator's conduction edge less the channel's. By our own rule, the glass's valence edge passes over one filled level for every 20 anions, which in oxides usually puts it 0.2 to 0.7 eV under the highest, and with nitrogen can put it further. Its conduction edge passes over up to as many empty levels that are spread over fewer than ten atoms.", "run_times": ["r²SCAN and HSE06 on the channel's crystal in our DFT code (8 atoms): 85 s on 16 vCPUs (Intel Xeon).", "melt, quench and vibrations of the glass with PET-MAD, 6 runs (100 atoms): 870 to 2,480 s each on 4 vCPUs (AMD EPYC, Intel Xeon).", "r²SCAN relaxation of the glass in our DFT code, 6 runs (100 atoms): 321 to 1,198 s each on 16 vCPUs (AMD EPYC, Intel Xeon).", "levels of the glass in our DFT code, once with HSE06 and twice with dielectric-dependent PBE0, 6 runs (100 atoms): 383 to 1,085 s each on 16 vCPUs (AMD EPYC, Intel Xeon).", "melt and quench of the insulator on the channel with PET-MAD, 10 runs (225 atoms): 670 to 1,785 s each on 16 vCPUs (AMD EPYC, Intel Xeon).", "r²SCAN relaxation of the stack in our DFT code, 10 runs (225 atoms): 335 to 938 s each on 16 vCPUs (AMD EPYC, Intel Xeon)."]}